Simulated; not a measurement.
{"formula": "CsTbHgSe3", "space_group": "Cmcm", "property": "electric field gradients and quadrupole couplings", "method": {"name": "r²SCAN+rVV10", "program": "our DFT code", "known_error": "These runs use's own PAW data, which differ from the ground state's."}, "notes": ["The gradients are for atoms at rest. Vzz is the tensor's principal value of largest size. A coupling is the size of eQVzz/h, for the isotope's tabulated quadrupole moment Q (Stone, IAEA, INDC(NDS)-0833, 2021). A site's number counts its element's sites in the structure's order.", "Spin–orbit coupling is left out, which can move the gradients at and beside Hg. In our tests it moved some heavy elements' by next to nothing, and Bi's in Bi₂Se₃ by over half.", "We haven't compared a gradient at Hg with measurement, so the known error doesn't cover it.", "Any hyperfine field from the 4f moments of Tb is left out.", "The remaining notes are on the crystal's structure and ground state.", "Tb is calculated as trivalent, with its 4f electrons held in the core, so their moment and levels are left out. Its PAW file is pslibrary's, regenerated with an added f projector that was set by agreement with VASP.", "The gap in r²SCAN+rVV10 is typically 20 to 30% too narrow, by our tests.", "With spin–orbit coupling a gap in r²SCAN+rVV10 is usually too narrow, so it needn't be nearer the real one than the gap without.", "The ground state's values with spin–orbit coupling are our DFT code's without it, plus the changes that VASP finds in r²SCAN, since our DFT code can't add it with our PAW files that hold 4f electrons in the core."], "caution": "The crystal's structure or ground state is in some doubt; see the notes after the results.", "values": {"sites": {"Cs": {"Vzz_1e21_V_per_m2": 5.47, "asymmetry": 0.02, "isotope": "133Cs", "quadrupole_coupling_size_MHz": 0.453, "highest_NQR_line_MHz": 0.097}, "Tb": {"Vzz_1e21_V_per_m2": null}, "Hg": {"Vzz_1e21_V_per_m2": -18.5, "asymmetry": 0.3, "Vzz_axis": "along c", "isotope": "201Hg", "quadrupole_coupling_size_MHz": 173, "highest_NQR_line_MHz": 87.8}, "Se1": {"Vzz_1e21_V_per_m2": -12.8, "asymmetry": 0.62}, "Se2": {"Vzz_1e21_V_per_m2": 25.9, "asymmetry": 0.08}}}, "structure": {"cell": {"a": 4.243, "b": 15.829, "c": 11.039}, "sites": [["Cs", "4c", 0, 0.2562, 0.25], ["Tb", "4a", 0, 0, 0], ["Hg", "4c", 0, 0.5483, 0.25], ["Se", "4c", 0, 0.9397, 0.25], ["Se", "8f", 0, 0.3774, 0.5406]], "relaxed_in": "r²SCAN+rVV10", "starting_structure": "a calculated one, made by putting other elements into a structure from the Materials Project or the Crystallography Open Database and relaxing it with the learned potential PET-OMat"}, "ground_state": {"method": "r²SCAN+rVV10", "program": "our DFT code", "energy_above_hull_meV_per_atom": 0, "magnetic_order_without_4f_moments": "none"}, "notes_on_the_results": {"notes": ["In 10²¹ V/m², Vzz comes out as +7.88 (asymmetry 0.12) at Tb. That isn't given as a value, since the 4f electrons are frozen as a round shell, which leaves out their own gradient.", "The remaining notes are on the crystal's structure and ground state.", "The ground state's band edges weren't searched for again with spin–orbit coupling, so its gap with that may be too wide."]}, "run_times": {"this_property": ["Our DFT code, r²SCAN+rVV10 single point with electric field gradients (12 atoms, 120 k-points): 59 s on 4 vCPUs (Intel Xeon)."]}}